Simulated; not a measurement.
{"formula": "CoCr2Se3S", "space_group": "Cm", "property": "lattice thermal conductivity", "of": {"temperature_K": 600}, "method": {"name": "the phonons' Boltzmann equation with three-phonon, four-phonon and isotope scattering but none by spins, and wave-like tunnelling between branches, on forces from r²SCAN", "program": "The DFT code, phono3py 4.13 and FourPhonon 1.3, with our own scripts for the force constants", "known_error": "In our test of r²SCAN near 300 K on 44 crystals that are bonded in three dimensions, it lay typically 13% above single crystals' measured values and 50% above polycrystals', and one in ten was off by a factor of 2. None of those was a metal or a magnet, or held hydrogen."}, "notes": ["Se and S are ordered here on sites with like surroundings, over which a real sample may mix them at random. The conductivity is the ordered model's. Scattering by disorder is left out, so the disordered alloy's may be several times lower, above all where it mixes unlike masses.", "The conductivity is a mean over directions, for the perfect lattice as it is at 0 K, whether or not that survives to this temperature.", "The force constants were fitted to the forces in 100 randomly displaced supercells, with Born charges found by perturbation theory with PBEsol+U, on the crystal as relaxed in that, with a U of 3.32 eV on Co and 2.8 eV on Cr.", "The forces are those of the antiferromagnetic state that was calculated, at 0 K. Heat that the spins carry is left out, and so is their scattering of phonons. That scattering would lower the lattice's part, above all where the spins are disordered. In our test at 300 K, MnF₂, MnO and MnTe, and NiO and Fe₂O₃ with a U, came out at 0.7 to 1.4 times their measured conductivities, but Cr₂O₃ at 3.4 times.", "The strongest bonds set the cubic forces' share, which says little of a loosely held atom.", "The carriers' medians are weighted by the heat that each mode carries, and that of the free path needn't be the product of the other two. These medians follow whichever modes still carry the heat, so more scattering can raise them.", "Branches are counted from the lowest at each wavevector.", "The phonons' mesh has 1,530 wavevectors, and a listed mode's share of the heat is that of all its equivalent wavevectors together. The modes nearest Γ also stand for the longer waves that the mesh misses, so their shares, and those of the lowest frequencies, depend on the mesh.", "Tunnelling between branches is in the conductivity, and is left out of the shares of the heat and of the medians.", "An element's sites are numbered in the order in which the structure lists them.", "The heat capacity and the diffusivity too are the vibrations' alone.", "Wavevectors q are in the reciprocal axes of the conventional cell.", "The remaining notes are on the crystal's structure and ground state.", "r²SCAN's large moments can open a gap in a chalcogenide or pnictide of Fe, Co or Ni that is really a metal, as FeSe is, though a real gap may also be over twice as wide.", "r²SCAN can choose the wrong magnetic order, or give one to a crystal that really has none."], "values": {"conductivity_W_per_m_K": 1.8, "conductivity_by_axis_W_per_m_K": {"a": 1.3, "b": 2.3, "c": 1.9}, "principal_conductivities_W_per_m_K": [1.3, 1.9, 2.3], "isotopically_pure_conductivity_W_per_m_K": 1.8, "conductivity_in_100_nm_grains_W_per_m_K": 1.5, "conductivity_by_axis_within_one_100_nm_grain_W_per_m_K": {"a": 1.1, "b": 1.9, "c": 1.5}, "frequency_below_which_heat_is_carried_in_100_nm_grains_cm-1": {"50%": 65, "90%": 138}, "percent_of_heat_by_the_lowest_three_branches_in_100_nm_grains": 79, "lattice_thermal_diffusivity_mm2_per_s": 0.83, "isochoric_heat_capacity_MJ_per_m3_K": 2.21, "heat_carriers": {"median_free_path_nm": 12, "median_speed_km_per_s": 2.7, "median_lifetime_ps": 4.1, "percent_of_heat_capacity_that_carries_half_the_heat": 1.1}, "frequency_below_which_heat_is_carried_cm-1": {"50%": 59, "90%": 130}, "percent_of_heat_by_frequency_cm-1": {"0 to 40": 28, "40 to 60": 22, "60 to 80": 20, "80 to 100": 11, "100 to 120": 5, "120 to 140": 5, "140 to 160": 2, "160 to 180": 2, "over 180": 4}, "percent_of_heat_by_branch": {"1": 22, "2": 31, "3": 30, "4": 3, "5": 3, "6": 2, "7 to 21": 10}, "modes_that_carry_the_most_heat": [{"branch": 3, "at": "q = (1/45, 1/17, −1/9)", "equivalent_wavevectors": 4, "frequency_cm-1": 44, "speed_km_per_s": 5.0, "lifetime_ps": 12, "percent_of_heat": 2.4}, {"branch": 3, "at": "q = (0, 1/17, 0)", "equivalent_wavevectors": 2, "frequency_cm-1": 28, "speed_km_per_s": 5.0, "lifetime_ps": 22, "percent_of_heat": 2.4}, {"branch": 3, "at": "q = (1/5, 0, 0)", "equivalent_wavevectors": 2, "frequency_cm-1": 26, "speed_km_per_s": 4.5, "lifetime_ps": 26, "percent_of_heat": 2.4}, {"branch": 3, "at": "q = (1/45, 0, −1/9)", "equivalent_wavevectors": 2, "frequency_cm-1": 31, "speed_km_per_s": 4.7, "lifetime_ps": 17, "percent_of_heat": 1.9}, {"branch": 1, "at": "q = (1/5, 1/17, 0)", "equivalent_wavevectors": 4, "frequency_cm-1": 21, "speed_km_per_s": 2.7, "lifetime_ps": 32, "percent_of_heat": 1.8}, {"branch": 3, "at": "q = (2/9, 0, −1/9)", "equivalent_wavevectors": 2, "frequency_cm-1": 32, "speed_km_per_s": 4.6, "lifetime_ps": 13, "percent_of_heat": 1.4}, {"branch": 2, "at": "q = (2/9, 1/17, −1/9)", "equivalent_wavevectors": 4, "frequency_cm-1": 27, "speed_km_per_s": 3.1, "lifetime_ps": 16, "percent_of_heat": 1.2}, {"branch": 3, "at": "q = (2/9, 1/17, −1/9)", "equivalent_wavevectors": 4, "frequency_cm-1": 39, "speed_km_per_s": 4.5, "lifetime_ps": 6.3, "percent_of_heat": 1.1}], "heat_capacity_weighted_anharmonic_linewidth_percent_of_frequency": 3.7, "that_linewidth_without_four_phonon_scattering_percent": 2.4, "cubic_forces_at_classical_thermal_displacements_percent_of_harmonic": 24, "four_phonon_percent_of_heat_carrying_phonons_scattering": 15, "tunnelling_percent_of_conductivity": 11}, "structure": {"cell": {"a": 13.128, "b": 3.608, "c": 6.187, "beta": 118.71}, "sites": [["Co", "2a", 0, 0, 0], ["Cr", "2a", 0.2511, 0, 0.2605], ["Cr", "2a", 0.7366, 0, 0.6968], ["Se", "2a", 0.361, 0, 0.0139], ["Se", "2a", 0.6276, 0, 0.9507], ["Se", "2a", 0.8776, 0, 0.5347], ["S", "2a", 0.1249, 0, 0.4349]], "relaxed_in": "r²SCAN", "starting_structure": "a calculated one from the Materials Project"}, "ground_state": {"method": "r²SCAN", "program": "dft", "energy_above_hull_meV_per_atom": 43, "magnetic_order": "antiferromagnetic"}, "notes_on_the_results": {"notes": ["The direction of the lowest principal value lies 8° from a.", "The conductivity would be 19% higher without four-phonon scattering, and unchanged in the relaxation-time approximation.", "Our own correction for the longest sound waves, which phono3py's mesh samples poorly, gives 9% of the conductivity.", "The grains' walls are taken to scatter every phonon. The conductivity in grains includes 0.21 W/(m K) of tunnelling, which was calculated again with the walls' scattering added to the modes' widths. The values by axis within one grain include tunnelling.", "Tunnelling isn't calculated again for the mean values without four-phonon scattering and with one isotope of each element, but is held at 0.21 W/(m K).", "By the fitted force constants, the lowest optical mode at Γ is 107 cm⁻¹, moving the atoms mostly along b, with 74% of its kinetic energy on Co, 15% on Se (14% on Se3) and 10% on Cr; and the lowest mode of the waves that double the cell, at the zone-boundary point q = (1, 0, 0), is 57 cm⁻¹, moving the atoms mostly along b, with 57% of its kinetic energy on Se (23% on Se3 and 17% on Se2) and 35% on Cr (17% on Cr1 and 17% on Cr2). A mode can be low because its atoms are heavy, so these shares needn't show which atom is held most loosely.", "A separate calculation of its harmonic spectrum, by frozen waves, found no imaginary mode at its own wavevectors."]}, "run_times": {"this_property": ["Drawing of randomly displaced supercells: 1 s on 4 vCPUs (AMD EPYC).", "r²SCAN single point, 104 runs (spin-polarised): from 33 s (42 atoms, 18 k-points) to 8.3 min (70 atoms, 24 k-points) on 16 vCPUs, summing to 4.0 h.", "PBEsol+U single point, 12 runs (14 atoms, spin-polarised): from 13 s (20 k-points, light settings) to 53 s (40 k-points) on 4 vCPUs (Intel Xeon), summing to 6.2 min.", "PBEsol+U single point (14 atoms, 160 k-points, spin-polarised): 12 s on 16 vCPUs (AMD EPYC).", "PBEsol+U search for the lowest filling of the orbitals, 2 runs (14 atoms, 15 k-points, spin-polarised, light settings): 31 to 87 s each on 4 vCPUs (Intel Xeon).", "PBEsol+U relaxation (14 atoms, 80 k-points, spin-polarised, 5 steps): 14 s on 16 vCPUs (AMD EPYC).", "PBEsol+U single point with band energies, 3 runs (14 atoms, 160 k-points, spin-polarised): from 24 s (bands at 15 k-points) to 36 s (bands at 38 k-points) on 16 vCPUs, summing to 92 s.", "PBEsol+U DFPT permittivity and Born charges with their ground state (14 atoms, 160 k-points, 640-point k-mesh for the density and further k-points of its own for the field's response, spin-polarised): 9.9 min on 32 vCPUs (Intel Xeon).", "phono3py and FourPhonon, phonon Boltzmann transport with three-phonon scattering and randomly sampled four-phonon processes, after a fit of force constants to given forces (7 atoms, 1,530 three-phonon q-points): 6.0 min on 16 vCPUs (Intel Xeon).", "Together these used 71 vCPU-hours."]}}